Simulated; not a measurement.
{"formula": "SrGa4O7", "space_group": "Pmn2_1", "property": "lattice thermal conductivity", "of": {"temperature_K": 300}, "method": {"name": "the phonons' Boltzmann equation with three-phonon, four-phonon and isotope scattering, and wave-like tunnelling between branches, on forces from r²SCAN", "program": "The DFT code, phono3py 4.13 and FourPhonon 1.3, with our own scripts for the force constants", "known_error": "In our test of r²SCAN near 300 K on 7 crystals with such strongly damped phonons, it was typically a factor of 1.4 from the measured value, and mostly too low."}, "notes": ["The crystal is taken as perfectly ordered, and any mixing of its elements on one kind of site, as in a solid solution, would usually lower the conductivity, and greatly if their masses differ widely.", "The conductivity is a mean over directions, for the perfect lattice as it is at 0 K, whether or not that survives to this temperature.", "The force constants were fitted to the forces in 70 randomly displaced supercells, with Born charges found by perturbation theory with r²SCAN.", "The strongest bonds set the cubic forces' share, which says little of a loosely held atom.", "The carriers' medians are weighted by the heat that each mode carries, and that of the free path needn't be the product of the other two. These medians follow whichever modes still carry the heat, so more scattering can raise them.", "Branches are counted from the lowest at each wavevector.", "The phonons' mesh has 243 wavevectors, and a listed mode's share of the heat is that of all its equivalent wavevectors together. The modes nearest Γ also stand for the longer waves that the mesh misses, so their shares, and those of the lowest frequencies, depend on the mesh. The four-phonon rates are sampled at random, so the lifetime and share of a mode that is scattered mostly that way can be far off.", "Tunnelling between branches is in the conductivity, and is left out of the shares of the heat and of the medians.", "An element's sites are numbered in the order in which the structure lists them.", "Wavevectors q are in the reciprocal axes of the conventional cell.", "The remaining notes are on the crystal's structure and ground state.", "The gap in r²SCAN is typically 20 to 30% too narrow, by our tests."], "caution": "Some of these results are doubtful; see the notes after them.", "values": {"conductivity_W_per_m_K": 1.2, "conductivity_by_axis_W_per_m_K": {"a": 1.1, "b": 1.1, "c": 1.3}, "isotopically_pure_conductivity_W_per_m_K": 1.2, "conductivity_in_100_nm_grains_W_per_m_K": 1.1, "conductivity_by_axis_within_one_100_nm_grain_W_per_m_K": {"a": 1.1, "b": 1.1, "c": 1.2}, "frequency_below_which_heat_is_carried_in_100_nm_grains_cm-1": {"50%": 80, "90%": 370}, "percent_of_heat_by_the_lowest_three_branches_in_100_nm_grains": 34, "lattice_thermal_diffusivity_mm2_per_s": 0.53, "isochoric_heat_capacity_MJ_per_m3_K": 2.21, "heat_carriers": {"median_free_path_nm": 2.0, "median_speed_km_per_s": 1.7, "median_lifetime_ps": 1.4, "percent_of_heat_capacity_that_carries_half_the_heat": 3.4}, "frequency_below_which_heat_is_carried_cm-1": {"50%": 73, "90%": 364}, "percent_of_heat_by_frequency_cm-1": {"0 to 100": 57, "100 to 200": 14, "200 to 300": 15, "300 to 400": 8, "400 to 500": 0, "500 to 600": 2, "over 600": 5}, "percent_of_heat_by_branch": {"1": 8, "2": 15, "3": 13, "4": 3, "5": 7, "6": 1, "7 to 72": 52}, "modes_that_carry_the_most_heat": [{"branch": 3, "at": "q = (0, 1/9, 0)", "equivalent_wavevectors": 2, "frequency_cm-1": 28, "speed_km_per_s": 3.9, "lifetime_ps": 12, "percent_of_heat": 4.0}, {"branch": 3, "at": "q = (0, 0, 1/9)", "equivalent_wavevectors": 2, "frequency_cm-1": 37, "speed_km_per_s": 4.6, "lifetime_ps": 7.0, "percent_of_heat": 3.4}, {"branch": 2, "at": "q = (1/3, 1/9, 1/9)", "equivalent_wavevectors": 8, "frequency_cm-1": 33, "speed_km_per_s": 2.3, "lifetime_ps": 8.1, "percent_of_heat": 3.2}, {"branch": 3, "at": "q = (0, 1/9, 1/9)", "equivalent_wavevectors": 4, "frequency_cm-1": 40, "speed_km_per_s": 3.6, "lifetime_ps": 5.6, "percent_of_heat": 2.9}, {"branch": 5, "at": "q = (1/3, 1/9, 1/9)", "equivalent_wavevectors": 8, "frequency_cm-1": 54, "speed_km_per_s": 3.1, "lifetime_ps": 3.3, "percent_of_heat": 2.4}, {"branch": 5, "at": "q = (1/3, 0, 1/9)", "equivalent_wavevectors": 4, "frequency_cm-1": 49, "speed_km_per_s": 3.3, "lifetime_ps": 3.6, "percent_of_heat": 1.8}, {"branch": 2, "at": "q = (1/3, 1/9, 0)", "equivalent_wavevectors": 4, "frequency_cm-1": 27, "speed_km_per_s": 2.4, "lifetime_ps": 6.0, "percent_of_heat": 1.5}, {"branch": 2, "at": "q = (1/3, 0, 1/9)", "equivalent_wavevectors": 4, "frequency_cm-1": 28, "speed_km_per_s": 2.4, "lifetime_ps": 5.1, "percent_of_heat": 1.2}], "heat_capacity_weighted_anharmonic_linewidth_percent_of_frequency": 4.3, "cubic_forces_at_classical_thermal_displacements_percent_of_harmonic": 17, "four_phonon_percent_of_heat_carrying_phonons_scattering": 16, "tunnelling_percent_of_conductivity": 34}, "structure": {"cell": {"a": 13.11, "b": 5.213, "c": 4.961}, "sites": [["Sr", "2a", 0, 0.1319, 0], ["Ga", "4b", 0.1172, 0.6696, 0.4585], ["Ga", "4b", 0.2486, 0.1816, 0.4442], ["O", "2a", 0, 0.8133, 0.3396], ["O", "4b", 0.1253, 0.7394, 0.8201], ["O", "4b", 0.1277, 0.3323, 0.3628], ["O", "4b", 0.2316, 0.8429, 0.317]], "relaxed_in": "r²SCAN", "starting_structure": "a calculated one from the Alexandria database"}, "ground_state": {"method": "r²SCAN", "program": "dft", "energy_above_hull_meV_per_atom": 67, "magnetic_order": "none"}, "notes_on_the_results": {"notes": ["The conductivity would be 14% higher without four-phonon scattering, and unchanged in the relaxation-time approximation.", "Our own correction for the longest sound waves, which phono3py's mesh samples poorly, gives 7% of the conductivity.", "The grains' walls are taken to scatter every phonon. The conductivity in grains includes 0.40 W/(m K) of tunnelling, which was calculated again with the walls' scattering added to the modes' widths. The values by axis within one grain include tunnelling.", "Tunnelling isn't calculated again for the mean values without four-phonon scattering and with one isotope of each element, but is held at 0.39 W/(m K).", "By the fitted force constants, the lowest optical mode at Γ is 47 cm⁻¹, moving the atoms mostly along b, with 68% of its kinetic energy on Ga (40% on Ga2 and 27% on Ga1) and 28% on O (14% on O2); and the lowest mode of the waves that double the cell, at q = (1/2, 0, 0), is 25 cm⁻¹, moving the atoms mostly along b, with 56% of its kinetic energy on Ga (29% on Ga2 and 27% on Ga1), 23% on O and 21% on Sr. Under 40 cm⁻¹ the fit can be off by tens of cm⁻¹, and can hide a weak instability. A mode can be low because its atoms are heavy, so these shares needn't show which atom is held most loosely.", "At 300 K its phonons are strongly damped. Heat then also shifts their frequencies, which is left out, and can change the value by a third or more.", "A separate calculation of its harmonic spectrum, by frozen waves, found no imaginary mode at its own wavevectors.", "The remaining notes are on the crystal's structure and ground state.", "Another structure of this formula, a measured one (COD 2002229) in space group C2/c, lies 63 meV per atom below the crystal."]}, "run_times": {"this_property": ["Drawing of randomly displaced supercells: 2 s on 4 vCPUs (AMD EPYC).", "r²SCAN single point, 72 runs: from 8 s (72 atoms, 4 k-points) to 34 s (120 atoms, 2×2×2 k-mesh) on 16 vCPUs, summing to 18 min.", "r²SCAN single point, 2 runs (72 atoms, 3 k-points): 19 s each on 4 vCPUs (AMD EPYC).", "r²SCAN DFPT permittivity and Born charges with their ground state (24 atoms, 32 k-points, further k-points of its own for the field's response): 31 s on 16 vCPUs (AMD EPYC).", "phono3py and FourPhonon, phonon Boltzmann transport with three-phonon scattering and randomly sampled four-phonon processes, after a fit of force constants to given forces (24 atoms, 243 three-phonon q-points): 8.3 min on 16 vCPUs (Intel Xeon).", "Together these used 7.2 vCPU-hours."]}}